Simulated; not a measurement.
{"formula": "Ag5In2Ga4", "space_group": "C2/m", "property": "relaxed structure and formation energy", "method": {"name": "r²SCAN", "program": "dft", "known_error": "On alloys and other crystals with few anions or none in our tests, it missed measured formation enthalpies by 0.05 eV per atom and volumes by 1.5% on average. Its competing phases and elements may have used any of our builds. Put on one zero, their energies agreed within 0.13 meV per atom in nine of ten, but about one magnetic run in fifty ended in another state."}, "notes": ["A learned potential took the relaxation's first steps, and DFT finished it. No distortion of lower symmetry was looked for, except any that an order of spins or orbitals brings, so the crystal may be unstable against one.", "The hull is built from a list of measured and predicted phases of these elements, in the same method. Most of those were relaxed by a learned potential and then loosely by DFT, which in a few left the potential's cell as it was.", "In our tests the cohesive energies of 22 transition metals missed by 0.4 eV per atom on average, and a compound carries its elements' errors in proportion.", "The states at the Fermi level are averaged over about 0.1 eV.", "A label such as Ag1 counts that element's sites, in the structure's order.", "The formation energy is relative to fcc Ag, tetragonal In and α-Ga.", "Our list of phases has no other structure of this formula, so none was compared."], "values": {"formation_energy_eV_per_atom": 0.061, "energy_above_hull_meV_per_atom": 97, "cohesive_energy_eV_per_atom": 2.71, "band_gap_eV": 0.0, "states_at_fermi_level_per_eV_per_atom": 0.32, "unenhanced_sommerfeld_coefficient_mJ_per_K2_per_mol_of_atoms": 0.75, "density_g_per_cm3": 8.25, "volume_Å3_per_atom": 19.18, "magnetic_order": "none", "dimensions_of_bonding": 3, "is_polar": false, "nearest_neighbours_Å": {"Ga–Ga": 2.56, "Ag–Ga": 2.67, "In–Ga": 2.78}, "neighbours": {"Ag1": "6 Ga (2 at 2.67 and 4 at 3.13 Å), 2 In at 2.92 Å and 4 Ag at 2.95 Å", "Ag2": "3 Ga (1 at 2.67, 1 at 2.68 and 1 at 2.87 Å), 5 Ag at 2.83 to 3.26 Å and 2 In at 2.91 and 3.02 Å", "In": "6 Ga at 2.78 to 3.29 Å and 5 Ag (2 at 2.91, 1 at 2.92 and 2 at 3.02 Å)", "Ga1": "5 Ag (3 at 2.67 and 2 at 2.87 Å), 1 Ga at 2.71 Å and 3 In (1 at 3.04 and 2 at 3.06 Å)", "Ga2": "2 Ga at 2.56 and 2.71 Å, 4 Ag (2 at 2.68 and 2 at 3.13 Å) and 3 In (1 at 2.78 and 2 at 3.29 Å)"}, "lowest_mixture_of_other_formulas": [{"formula": "Ag3In", "space_group": "Pmmn", "share_of_atoms": 0.582, "formation_energy_eV_per_atom": -0.054, "structure_is_by_analogy": true}, {"formula": "Ga", "share_of_atoms": 0.364}, {"formula": "AgIn2", "space_group": "Fm-3m", "share_of_atoms": 0.054, "formation_energy_eV_per_atom": -0.066, "structure_is_by_analogy": true}], "energy_above_that_mixture_meV_per_atom": 97}, "structure": {"cell": {"a": 11.508, "b": 5.707, "c": 7.267, "beta": 117.88}, "sites": [["Ag", "2a", 0, 0, 0], ["Ag", "8j", 0.1018, 0.2483, 0.402], ["In", "4i", 0.1601, 0, 0.7859], ["Ga", "4i", 0.2583, 0, 0.2537], ["Ga", "4i", 0.4233, 0, 0.0832]], "relaxed_in": "r²SCAN", "before_relaxation": {"source": "a calculated one from the Alexandria database", "space_group": "C2/m", "cell": {"a": 11.698, "b": 5.684, "c": 7.408, "beta": 117.54}, "sites": [["Ag", "2a", 0, 0, 0], ["Ag", "8j", 0.1016, 0.2504, 0.396], ["In", "4i", 0.1584, 0, 0.7787], ["Ga", "4i", 0.2575, 0, 0.2551], ["Ga", "4i", 0.4183, 0, 0.0758]]}}, "notes_on_the_results": {"notes": ["The AgIn₂ in the mixture lies 19 meV per atom below a measured form, which is in space group I4/mcm (COD 1509415).", "No lower state came from starting with parallel spins."]}, "run_times": {"relaxation_and_ground_state": ["The learned potential PET-MAD, first guess at the structure, which DFT may not use (11 atoms): 11 s on 4 vCPUs (Intel Xeon).", "r²SCAN single point, 2 runs (11 atoms): 14 s (180 k-points, light settings) and 16 s (48 k-points, spin-polarised) on 4 vCPUs (AMD EPYC).", "r²SCAN single point, 3 runs (11 atoms): from 8 s to 35 s (both of those: 180 k-points, spin-polarised, light settings) on 16 vCPUs, summing to 53 s.", "r²SCAN relaxation, 2 runs (11 atoms, 6 steps): 17 s (200 k-points) and 21 s (480 k-points) on 16 vCPUs.", "r²SCAN single point with band energies (11 atoms, 240 k-points, bands at 268 k-points): 21 s on 16 vCPUs (AMD EPYC).", "Together these used 33 vCPU-minutes."]}}